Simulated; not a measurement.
{"formula": "UMn2Si2", "space_group": "I4/mmm", "property": "orbital make-up of the electronic states", "method": {"name": "r²SCAN, with Löwdin's projections of the states", "program": "our DFT code", "known_error": "In our tests on 61 crystals, our DFT code and VASP agreed within 0.05 eV on a centre and 1 point on a share nine times in ten, but another choice of orbitals often changes a share by 10 to 60% of itself, and typically moves a centre by 0.1 eV, or by 0.3 for an early metal's d and 0.7 for a metal's p."}, "notes": ["Our DFT code projects the states on free atoms' orbitals, made orthogonal by Löwdin's method, and our own script averages over energy, so counts and shares are approximate.", "A shell's centre is the mean energy of the middle 80% of its filled states, over all its element's atoms, and its marks are the means around their 10% and 90% points. Its count includes its share of the bonds, so a formally empty shell has one too.", "Energies are from the Fermi level, and states are counted down to −12 eV, or −17 for U 6d and Si 3p. A shell may have gaps between its marks, so its centre is a mean and needn't be a level. Weight in a distant band can pull a mark far out, and the centre too.", "In reality the 5f states of U are much changed by spin–orbit coupling and by correlation, which are left out, so their figures are only a rough guide.", "Densities of states are of both spins, and are converged to about 5%, except beside narrow peaks and in dips. Those at the Fermi level are averaged over about 0.1 eV, so beside a steep edge they take in its tail.", "The rest of the states lies in shells that aren't named, such as most elements' outer s, or in no orbital, as between the atoms. Most metals' empty p shells aren't projected on, so their neighbours' counts and shares take in part of that weight.", "The d shell of U is wide enough to take in part of the neighbours' states, so its weight in the filled states and at the Fermi level can be too high.", "The remaining notes are on the crystal's structure and ground state.", "A partly filled 5f shell has several states in r²SCAN, and a calculation can end in one that is up to 0.1 eV per atom above the lowest, with another gap and another ranking of the magnetic orders. In our tests, r²SCAN's volumes for metals with moments on uranium ran from 4% too small to 7% too large.", "DFT can miss strong correlation in the 5f bands of uranium, so the real states at the Fermi level may be quite different.", "r²SCAN can give a metal moments that are too large, or that the real one lacks, and can choose the wrong order.", "r²SCAN's large moments on Mn made several metals' volumes over 5% too large in our tests."], "caution": "The crystal's structure or ground state is in some doubt; see the notes after the results.", "structure": {"cell": {"a": 4.004, "c": 10.366}, "sites": [["U", "2a", 0, 0, 0], ["Mn", "4d", 0, 0.5, 0.25], ["Si", "4e", 0, 0, 0.3858]], "relaxed_in": "r²SCAN", "starting_structure": "a measured one from the Crystallography Open Database"}, "values": {"filled_shells": {"U 6d": {"electrons_per_atom": 3.0, "centre_eV": -2.96, "lower_mark_eV": -8.3, "upper_mark_eV": -0.5}, "U 5f": {"electrons_per_atom": 2.9, "centre_eV": -0.55, "lower_mark_eV": -2.2, "upper_mark_eV": -0.2}, "Mn 3d": {"electrons_per_atom": 5.7, "centre_eV": -2.59, "lower_mark_eV": -4.2, "upper_mark_eV": -0.7}, "Si 3p": {"electrons_per_atom": 3.0, "centre_eV": -3.25, "lower_mark_eV": -6.0, "upper_mark_eV": -1.1}}, "states_at_the_fermi_level_per_eV_per_atom": 0.38, "mean_states_per_eV_per_atom_in_ranges_from_the_fermi_level": {"−1.5 to 0 eV": 0.96, "−0.3 to 0 eV": 0.99, "0 to 0.3 eV": 0.3, "0 to 1.5 eV": 0.99}, "shares_at_the_fermi_level_percent": {"Mn 3d": 35, "U 5f": 35, "U 6d": 15, "Si 3p": 10, "the rest": 6}, "states_at_the_fermi_level_per_eV_per_atom_of_its_element": {"U 6d": 0.28, "U 5f": 0.67, "Mn 3d": 0.34, "Si 3p": 0.096}}, "ground_state": {"method": "r²SCAN", "program": "our DFT code", "energy_above_hull_meV_per_atom": 0, "magnetic_order": "antiferromagnetic"}, "notes_on_the_results": {"notes": ["Within 1.5 eV of the Fermi level the density of states, per eV and atom and averaged over about 0.1 eV, is highest (1.95) at the upper end of that range. Within 1.5 eV of the Fermi level it is lowest (0.28) at +0.15 eV.", "The remaining notes are on the crystal's structure and ground state.", "Its volume ends 6% larger than in the measured structure from which it began, which is beyond the usual error.", "The ground state's moments on uranium are the spins alone, without the orbital moments that spin–orbit coupling brings. The real moments on uranium, and their order, may be quite different, and in many such metals they vanish.", "In its magnetic order, a distortion strains the crystal by up to 1.3% and shifts atoms by up to 0.03 Å, which is averaged out in the structure that is given.", "Spin–orbit coupling takes the ground state's density of states at the Fermi level from 0.38 to 0.51 per eV per atom."]}, "run_times": {"this_property": ["Our DFT code, r²SCAN single point with density of states (10 atoms, 500 k-points, 2,916-point k-mesh for the density of states, spin-polarised): 86 s on 16 vCPUs (AMD EPYC)."]}}